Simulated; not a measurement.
{"fragment": "CHCHCCCHC", "formula": "C6H3", "face": "Ir(211)", "about": "Part of a network of reactions for the thermal atomic layer deposition of Ir on itself. The slab was cut from the crystal at rev-vdW-DF2's lattice (a = 3.859 Å), and is 8.5 Å thick, with its lowest 50% of atoms held. It has (111) terraces three atoms wide, between (100) steps. In rev-vdW-DF2's tests of this slab with Cl, CO and an adatom, a finer k-mesh than the energies' moved an energy of adsorption by up to 0.008 eV (0.4%), a wider cell (where the site was the same) by 0.009 eV (0.5%), and more held layers by 0.02 eV (1.2%), where the percentages are of those energies' mean size.", "method": "Plane-wave PAW DFT. rev-vdW-DF2 made the structures and vibrations, from starts that learned potentials proposed, and r²SCAN+rVV10, optB88-vdW and RPBE are single points on those structures. optB88-vdW is close kin to rev-vdW-DF2, so their agreement shows little, and RPBE has no dispersion, so it binds large fragments too weakly. A star marks what is adsorbed. Each fragment is alone in its cell on a clean face, where a film that grows is crowded and rough. Energies are electronic, with no zero-point energy unless they say so. The slab is Ir72, with its lowest 36 atoms held, in a cell of 1.09 nm² by 25 Å, with a dipole correction. Its k-mesh is 2×2 shifted for structures and 3×3 shifted for energies, which are extrapolated from a Gaussian smearing of 0.2 eV. Each energy had a search for lower electronic states. rev-vdW-DF2's also tested for a magnet, and the other methods have spin only where it found one. Free molecules and solids were relaxed in rev-vdW-DF2 too, in cells and meshes of their own, and each method has one cutoff for them and the slab. Atoms count as bonded within 1.22 times the sum of their covalent radii plus 0.1 Å, and hollows of different stacking aren't told apart. Wavenumbers are with the slab held still, so by the reduced mass the stretch of a bond to one of its atoms is too low, by up to about half where that atom is much the lighter.", "search": "The learned potential PET-MAD relaxed 112 starts, which were made by docking it at random sites. It then tried 96 changes to the lowest. Another learned potential relaxed 144 more starts. DFT relaxed 5 of the proposed structures.", "known_errors": ["Against 9 binding energies of H, O and small molecules on Ru, Rh and Ir, derived from measurements, the mean absolute error was 0.33 eV (29% of the mean size) in rev-vdW-DF2, 0.49 (43%) in r²SCAN+rVV10, 0.33 (29%) in optB88-vdW and 0.29 (25%) in RPBE. In rev-vdW-DF2, all of them were too strong. RPBE's error is mostly that of NH₃ and two alkanes, which it binds too weakly or not at all. In rev-vdW-DF2, 7 differences between them of over 0.2 eV (0.61 on average) were 25% off, and 100% had the right sign. So rev-vdW-DF2 missed our pass mark (0.2 eV and 25%, with differences under 50% off and 85% right in sign). Trends between faces are barely tested. No measured case had a halogen, a precursor or a large ligand, or was on Mo or a compound.", "A random 75 early fragments were searched again, about three times as hard and from another seed. In rev-vdW-DF2 that found a state over 0.1 eV lower (3% of a mean formation energy) in 6 of them, by at most 0.8 eV. The larger ones among them had had about 50 to 65 starts on PET-MAD, where later ones have 112."], "first_starts_that_became_something_else_on_PET-MAD": {"cyclo[CCCHCCHCH]*": 3, "CHCCCCHC* + H*": 3, "CCHCCCHC* + H*": 2, "cyclo[C(CHC)CCHCH]*": 1, "others": 3}, "formation_energy_eV": {"reaction": "6 CH4(g) → CHCHCCCHC* + 10.5 H2(g)", "rev-vdW-DF2": 5.79, "r²SCAN+rVV10": 6.31, "optB88-vdW": 6.01, "RPBE": 7.82, "range": "2.03 eV, 31% of their mean size (0.52 eV without RPBE)", "signs": "agree"}, "in_rev-vdW-DF2": {"bonded": "C to 2 Ir (×4); C to 1 Ir (×2)", "bonds_to_the_slab_Å": {"C1–Ir(s)": [1.87, 2.04], "C2–Ir(s)": [2.44], "C4–Ir(s)": [2.14, 2.18], "C5–Ir(s)": [1.98, 2.42], "C6–Ir(s)": [2.25], "C8–Ir(s)": [2.02, 2.19]}, "own_bonds_Å": {"C1–C2": 1.41, "C2–H3": 1.1, "C2–C4": 1.46, "C4–C5": 1.44, "C5–C6": 1.45, "C6–H7": 1.1, "C6–C8": 1.44, "C8–H9": 1.1}, "bader_charge_e": -0.85, "bader_charges_e": {"C1": -0.36, "C2": -0.01, "H3": 0.08, "C4": -0.17, "C5": -0.2, "C6": -0.06, "H7": 0.06, "C8": -0.25, "H9": 0.06}, "work_function_eV": {"clean": 5.53, "with_it": 4.85}, "d_band_centre_of_the_bonded_atoms_when_clean_eV": -2.05, "largest_move_of_a_slab_atom_Å": 0.18, "wavenumbers_cm-1": "167 224 253 304 338 369 396 426 464 499 533 599 709 766 773 869 883 1020 1105 1179 1182 1265 1328 1353 3003 3021 3025", "poses_and_their_eV_above_it_on_the_structures_mesh": [["C to 2 Ir (×4); C to 1 Ir (×2)", 0.0], ["C to 3 Ir; C to 1 Ir (×2); C to 2 Ir (×2)", 0.01]], "structure_Å": "C1 0.00 0.00 1.11; C2 1.33 0.25 1.49; H3 1.66 -0.04 2.50; C4 2.25 1.01 0.66; C5 3.61 1.41 0.92; C6 4.37 2.23 1.85; H7 3.87 2.64 2.74; C8 5.79 2.42 1.67; H9 6.31 2.94 2.48; Ir(s) -1.56 0.13 0.09; Ir(s) 0.67 -1.67 0.15; Ir(s) 2.06 0.11 -1.31; Ir(s) 2.28 2.72 -0.63; Ir(s) 4.55 0.91 -0.75; Ir(s) 4.79 3.53 0.07; Ir(s) 6.92 1.75 0.14"}, "run_times": ["a search for a fragment's poses with the learned potential PET-MAD (81 atoms): 618 s on 16 vCPUs (Intel Xeon).", "relaxations with a learned potential, and not DFT (81 atoms): 23 s on one shared H100.", "rev-vdW-DF2 relaxation of a slab, 6 runs (72 to 81 atoms): 37 to 442 s each on 16 vCPUs (AMD EPYC, Intel Xeon).", "rev-vdW-DF2 single point on a slab, with a search for lower electronic states, 4 runs (72 to 81 atoms): 23 to 848 s each on 16 vCPUs (AMD EPYC, Intel Xeon).", "r²SCAN+rVV10 single point on a slab, with a search for lower electronic states, 2 runs (72 to 81 atoms): 120 to 263 s each on 16 vCPUs (AMD EPYC, Intel Xeon).", "optB88-vdW single point on a slab, with a search for lower electronic states, 2 runs (72 to 81 atoms): 48 to 139 s each on 16 vCPUs (AMD EPYC, Intel Xeon).", "RPBE single point on a slab, with a search for lower electronic states, 2 runs (72 to 81 atoms): 37 to 61 s each on 16 vCPUs (AMD EPYC).", "rev-vdW-DF2 force constants of an adsorbate by finite differences in the DFT code, 2 runs (81 atoms): 473 to 561 s each on 16 vCPUs (AMD EPYC)."]}